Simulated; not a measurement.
{"formula": "MoMn2Pd9", "space_group": "P4/mmm", "property": "magnetic ground state among collinear orders", "method": {"name": "r²SCAN", "program": "dft", "known_error": "On metals of V to Ni other than oxides and halides in our tests, it told rightly whether a magnet has a net moment or is an antiferromagnet in 82 of 96, made strong magnets' net moments 14% too large on average, and gave moments to 13 of 22 that have no magnetic order. Its competing phases and elements may have used any of our builds. Put on one zero, their energies agreed within 0.13 meV per atom in nine of ten, but about one magnetic run in fifty ended in another state."}, "notes": ["The moments are spins alone, and a site's is that within a sphere whose radius is about 0.4 of its atom's shortest bond.", "A label such as Pd1 counts that element's sites, in the structure's order.", "Plain r²SCAN's moments in the antiferromagnetic metals that we tested were about right where the measured ones are large, but 1 to 2 μB too high where those are about 2 μB or less. Plain r²SCAN also gives moments, small or large, to many metals that have no magnetic order."], "caution": "Some of these results are doubtful; see the notes after them.", "values": {"magnetic_order": "antiferromagnetic", "kind_of_order_is_decided_in_this_method": false, "net_moment_μB_per_formula_unit": 0.0, "site_moments_μB": {"Mo": [0.35, -0.35], "Mn": [4.22, -4.22], "Pd1": [0.03, -0.03], "Pd3": [0.13, -0.13], "Pd4": [0.07, -0.07]}, "list_of_orders": [{"order": "parallel spins", "energy_meV_per_magnetic_atom": 0}, {"order": "the ground state's order (spins opposed in all of the Mn–Mn pairs at 3.81 Å, none at 3.89 Å and none at 7.96 Å)", "energy_meV_per_magnetic_atom": 1.6}, {"order": "spins opposed in all of the Mn–Mn pairs at 3.81 Å, none at 3.89 Å and all at 7.96 Å", "energy_meV_per_magnetic_atom": 3.9}, {"order": "spins opposed in none of the Mn–Mn pairs at 3.81 Å, none at 3.89 Å and all at 7.96 Å", "energy_meV_per_magnetic_atom": 6.7}]}, "structure": {"cell": {"a": 3.888, "c": 11.813}, "sites": [["Mo", "1a", 0, 0, 0], ["Mn", "2g", 0, 0, 0.3373], ["Pd", "1c", 0.5, 0.5, 0], ["Pd", "2e", 0, 0.5, 0.5], ["Pd", "2h", 0.5, 0.5, 0.3306], ["Pd", "4i", 0, 0.5, 0.1615]], "relaxed_in": "r²SCAN", "starting_structure": "a calculated one from the Alexandria database"}, "ground_state": {"method": "r²SCAN", "program": "dft", "energy_above_hull_meV_per_atom": 11}, "notes_on_the_results": {"notes": ["By their coarse meshes of k-points, the list's energies can be several meV off.", "The magnetic order is undecided, since the lowest states are too close to rank with confidence. One of them has a net moment of 9.6 μB per formula unit, and the values are for another. Spins are opposed in all of the Mn–Mn pairs at 3.85 Å and in none at 3.89 Å. The spins form (001) layers 3.9 to 8.0 Å apart, two up and two down.", "This is the lowest state found from 13 collinear starts. The list's distances and energies, per Mn, are from rougher runs with fewer k-points, on the structure relaxed from parallel spins. With the two compared states relaxed and with the full k-points, this state lies 1.6 meV per Mn below parallel spins. The list leaves out further states, from +15.3 up."]}}